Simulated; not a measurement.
{"formula": "AuHf3N2", "space_group": "P6_3/mmc", "property": "relaxed structure and formation energy", "method": {"name": "r²SCAN", "program": "dft", "known_error": "On compounds other than oxides and halides in our tests, it missed measured formation enthalpies by 0.06 eV per atom and volumes by 1.6% on average. Its competing phases and elements may have used any of our builds. Put on one zero, their energies agreed within 0.13 meV per atom in nine of ten, but about one magnetic run in fifty ended in another state."}, "notes": ["A learned potential took the relaxation's first steps, and DFT finished it. No distortion of lower symmetry was looked for, except any that an order of spins or orbitals brings, so the crystal may be unstable against one.", "The values with spin–orbit coupling rest on a further run, with no atom moved. All the others leave it out.", "The hull is built from a list of measured and predicted phases of these elements, in the same method. Most of those were relaxed by a learned potential and then loosely by DFT, which in a few left the potential's cell as it was.", "In our tests the cohesive energies of 22 transition metals missed by 0.4 eV per atom on average, and a compound carries its elements' errors in proportion.", "The states at the Fermi level are averaged over about 0.1 eV.", "A label such as Hf1 counts that element's sites, in the structure's order.", "The formation energy is relative to fcc Au, hcp Hf and N₂ molecules.", "Our list of phases has no other structure of this formula, so none was compared."], "values": {"formation_energy_eV_per_atom": -1.39, "energy_above_hull_meV_per_atom": 99, "cohesive_energy_eV_per_atom": 6.74, "band_gap_eV": 0.0, "states_at_fermi_level_per_eV_per_atom": 0.55, "unenhanced_sommerfeld_coefficient_mJ_per_K2_per_mol_of_atoms": 1.29, "density_g_per_cm3": 14.59, "volume_Å3_per_atom": 14.43, "magnetic_order": "none", "formation_energy_with_spin_orbit_eV_per_atom": -1.399, "band_gap_with_spin_orbit_eV": 0.0, "states_at_fermi_level_with_spin_orbit_per_eV_per_atom": 0.54, "dimensions_of_bonding": 3, "is_polar": false, "nearest_neighbours_Å": {"Hf–N": 2.24, "Au–Hf": 2.89}, "neighbours": {"Au": "6 Hf at 2.89 Å and 6 Au at 3.25 Å [anticuboctahedron]", "Hf1": "6 N at 2.29 Å and 12 Hf (6 at 3.16 and 6 at 3.25 Å) [HfN₆ octahedron]", "Hf2": "3 N at 2.24 Å, 3 Au at 2.89 Å and 9 Hf (3 at 3.16 and 6 at 3.25 Å)", "N": "6 Hf (3 at 2.24 and 3 at 2.29 Å) [NHf₆ octahedron]"}, "lowest_mixture_of_other_formulas": [{"formula": "Hf2AuN", "space_group": "Cmcm", "share_of_atoms": 0.667, "formation_energy_eV_per_atom": -1.276, "structure_is_from": "Alexandria"}, {"formula": "HfN", "space_group": "P6_3/mmc", "share_of_atoms": 0.333, "formation_energy_eV_per_atom": -1.918, "structure_is_from": "OQMD"}], "energy_above_that_mixture_meV_per_atom": 99}, "structure": {"cell": {"a": 3.25, "c": 18.929}, "sites": [["Au", "2b", 0, 0, 0.25], ["Hf", "2a", 0, 0, 0], ["Hf", "4f", "1/3", "2/3", 0.1341], ["N", "4f", "1/3", "2/3", 0.569]], "relaxed_in": "r²SCAN", "before_relaxation": {"source": "a calculated one from the Open Quantum Materials Database", "space_group": "P6_3/mmc", "cell": {"a": 3.24, "c": 19.106}, "sites": [["Au", "2b", 0, 0, 0.25], ["Hf", "2a", 0, 0, 0], ["Hf", "4f", "1/3", "2/3", 0.1337], ["N", "4f", "1/3", "2/3", 0.5685]]}}, "notes_on_the_results": {"notes": ["Through its 6 N, Hf1 shares edges with 12 Hf, and corners with 6 Hf (Hf–N–Hf 178°). Through its 3 N, Hf2 shares edges with 3 Hf, and corners with 9 Hf (Hf–N–Hf 93 to 178°). That count leaves out Au.", "The HfN in the mixture lies 39 meV per atom below a measured form, which is in space group Fm-3m (COD 1539063).", "No lower state came from starting with parallel or opposed spins."]}, "run_times": {"relaxation_and_ground_state": ["The learned potential PET-MAD, first guess at the structure, which DFT may not use (12 atoms): 8 s on 4 vCPUs (Intel Xeon).", "r²SCAN single point, 10 runs (12 atoms): from 28 s (288 k-points, light settings) to 74 s (242 k-points, spin-polarised, light settings) on 4 vCPUs (Intel Xeon), summing to 7.7 min.", "r²SCAN single point, 2 runs (24 atoms, 144 k-points, spin-polarised, light settings): 39 to 68 s each on 16 vCPUs (Intel Xeon).", "r²SCAN relaxation (12 atoms, 288 k-points, 5 steps): 17 s on 16 vCPUs (Intel Xeon).", "r²SCAN single point with band energies (12 atoms, 432 k-points, bands at 138 k-points): 15 s on 16 vCPUs (Intel Xeon).", "r²SCAN single point with density of states (12 atoms, 162 k-points, 1,296-point k-mesh for the density of states): 54 s on 4 vCPUs (Intel Xeon).", "r²SCAN+SOC single point with density of states (12 atoms, 162 k-points, 1,296-point k-mesh for the density of states): 54 s on 16 vCPUs (Intel Xeon).", "Together these used 86 vCPU-minutes."]}}